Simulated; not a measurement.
{"formula": "Zr2ON2", "space_group": "P1", "property": "point defect", "of": {"defect": "Al on Zr's site", "site": ["Zr", "1a", 0.7876, 0.3154, 0.0439]}, "method": {"name": "HSE06 supercell at one k-point, with the atoms held where r²SCAN left them after a search in PBEsol, and corrected for its size", "program": "VASP 6.6.1, with our DFT code for the band gap and the permittivities, and pydefect 0.10.1 for the correction"}, "notes": ["Only the nearest neighbours are listed, so longer bonds may be left out.", "The remaining notes are on the crystal's structure and ground state.", "The gap in r²SCAN is typically 20 to 30% too narrow, by our tests."], "caution": "Some of these results are doubtful; see the notes after them.", "values": {"host_band_gap_eV": 2.65, "stable_charges": [0, -1], "transition_levels": [{"charges": "0/-1", "above_valence_band_eV": 0.55, "below_conduction_band_eV": 2.1}]}, "structure": {"cell": {"a": 8.784, "b": 8.788, "c": 8.79, "alpha": 109.63, "beta": 109.41, "gamma": 109.35}, "sites": [["Zr", "1a", 0, 0, 0], ["Zr", "1a", 0.0012, 0.4944, 0.5106], ["Zr", "1a", 0.0302, 0.2719, 0.8198], ["Zr", "1a", 0.21, 0.2385, 0.5383], ["Zr", "1a", 0.2387, 0.0142, 0.7858], ["Zr", "1a", 0.2442, 0.5279, 0.2992], ["Zr", "1a", 0.2882, 0.8159, 0.0389], ["Zr", "1a", 0.4627, 0.7696, 0.749], ["Zr", "1a", 0.4892, 0.0564, 0.5672], ["Zr", "1a", 0.5119, 0.5708, 0.0764], ["Zr", "1a", 0.529, 0.2729, 0.3287], ["Zr", "1a", 0.7157, 0.7443, 0.5426], ["Zr", "1a", 0.7391, 0.5291, 0.7797], ["Zr", "1a", 0.7413, 0.0186, 0.2923], ["Zr", "1a", 0.7876, 0.3154, 0.0439], ["Zr", "1a", 0.9616, 0.7697, 0.2564], ["O", "1a", 0.0242, 0.7512, 0.0315], ["O", "1a", 0.2342, 0.5567, 0.0456], ["O", "1a", 0.2908, 0.3005, 0.824], ["O", "1a", 0.4725, 0.4809, 0.2714], ["O", "1a", 0.5227, 0.0641, 0.8366], ["O", "1a", 0.7342, 0.2477, 0.2363], ["O", "1a", 0.7813, 0.2852, 0.7797], ["O", "1a", 0.9894, 0.0372, 0.2551], ["N", "1a", 0.0071, 0.2542, 0.0601], ["N", "1a", 0.0186, 0.5684, 0.2999], ["N", "1a", 0.2052, 0.7559, 0.7557], ["N", "1a", 0.2159, 0.9833, 0.5178], ["N", "1a", 0.2618, 0.49, 0.5256], ["N", "1a", 0.2816, 0.0721, 0.0606], ["N", "1a", 0.4769, 0.3012, 0.5524], ["N", "1a", 0.4851, 0.7976, 0.5154], ["N", "1a", 0.5129, 0.0191, 0.324], ["N", "1a", 0.5205, 0.7866, 0.0185], ["N", "1a", 0.7003, 0.5104, 0.012], ["N", "1a", 0.72, 0.7672, 0.8053], ["N", "1a", 0.7611, 0.7989, 0.3323], ["N", "1a", 0.7878, 0.5335, 0.556], ["N", "1a", 0.974, 0.2637, 0.5613], ["N", "1a", 0.9777, 0.9957, 0.742]], "relaxed_in": "r²SCAN", "starting_structure": "a calculated one from the Materials Project"}, "ground_state": {"method": "r²SCAN", "program": "our DFT code", "energy_above_hull_meV_per_atom": 0, "magnetic_order": "none"}, "notes_on_the_results": {"notes": ["Charges from +1 to −1 were calculated, in a supercell of 80 atoms whose images lie 10.1 Å apart. There, at one mean-value k-point, away from Γ, VASP relaxed ten defect structures with PBEsol, and then, with r²SCAN, the best at each charge that the defect held. A relaxation stops, often at its first step in the second functional, once it is predicted to gain under 4 meV more in the first or 8 meV in the second, and that gain is counted. One that runs out of steps may have up to 50 meV left. The size correction (after Kumagai and Oba) uses a static permittivity of 26 to 30 by axis. Of three sites it is on the one that is lowest at a charge of −1, by 0.08 and 0.18 eV in PBEsol. Its other charges were started only there, and on another site its levels may differ. Of the 16 sites that Zr has, only three were calculated.", "VASP then ran HSE06 on three of the defect's structures and on the perfect cell, with the atoms held. Those are the states that were stable in r²SCAN or might become so, and the hybrid hasn't tested any other charge. The valence-band top is the perfect cell's highest level, moved by r²SCAN's step from its k-point to the true top, and the gap of 2.6 eV is HSE06's by our DFT code.", "As the Fermi level rises through the gap, the defect's charge goes from 0 to −1. (0/−1) lies 0.55 eV above the valence-band top and 2.10 eV below the conduction-band bottom. No positive state was found to be stable in the gap.", "Counting from the valence-band top, the study from r²SCAN's energies, in the same gap, has (0/−1) at 0.60 eV.", "At a charge of −1, it has 3 O at 1.93 to 2.40 Å and 3 N at 2.04 to 2.17 Å, where Zr had 3 O at 2.11 to 2.23 Å and 3 N at 2.14 to 2.18 Å. At a charge of 0, with one unpaired electron and 51% of the atoms' spin on one N, it has 3 O at 1.87 to 2.30 Å and 2 N at 1.99 Å, where Zr had 3 O at 2.11 to 2.23 Å and 3 N at 2.14 to 2.18 Å (of which 1 N is now 2.52 Å away).", "HSE06 often makes so wide a gap too narrow, by a few tenths of an eV or, in the widest, by over 2 eV, so levels may lie further from one edge or both than is given, and one just inside the true gap may be missed.", "Another form of this crystal is 2 meV per atom lower, so this one may be unstable to a distortion that this supercell can't hold."], "on_the_method": {"known_error": "Only two deep acceptors' levels were checked, which were 0.06 and 0.13 eV deeper than measured."}}, "run_times": {"this_property": ["Our DFT code, r²SCAN single point (40 atoms, 3×3×3 k-mesh): 23 s on 16 vCPUs (Intel Xeon).", "Our DFT code, HSE06 single point with band energies (40 atoms, 3×3×3 k-mesh, bands at 2 k-points): 7.7 min on 32 vCPUs (Intel Xeon).", "Our DFT code, r²SCAN single point with band energies (40 atoms, 48 k-points, bands at 4 k-points): 19 s on 16 vCPUs (Intel Xeon).", "Our DFT code, r²SCAN DFPT Γ-point phonons, permittivity and Born charges with their ground state (40 atoms, 3×3×3 k-mesh, further k-points of its own for the field's response): 8.4 min on 16 vCPUs (Intel Xeon).", "pydefect, finite-size charge corrections, 17 runs: 2 to 4 s each on 4 vCPUs, summing to 43 s.", "Its runs, timed or not, include those on the perfect crystal, and the semilocal search for the defect's structures."]}}